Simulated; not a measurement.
{"formula": "Mg2MoPd9", "space_group": "P4/mmm", "property": "electric field gradients and quadrupole couplings", "method": {"name": "r²SCAN", "program": "our DFT code", "known_error": "In our tests on 74 crystals, 83 quadrupole couplings of various elements lay typically 10% from the measured ones, and within 25% four times in five, though small ones can be far off."}, "notes": ["The gradients are for atoms at rest. Vzz is the tensor's principal value of largest size. A coupling is the size of eQVzz/h, for the isotope's tabulated quadrupole moment Q (Stone, IAEA, INDC(NDS)-0833, 2021). A site's number counts its element's sites in the structure's order."], "caution": "Some of these results are doubtful; see the notes after them.", "structure": {"cell": {"a": 3.906, "c": 11.859}, "sites": [["Mg", "2g", 0, 0, 0.3364], ["Mo", "1a", 0, 0, 0], ["Pd", "1c", 0.5, 0.5, 0], ["Pd", "2e", 0, 0.5, 0.5], ["Pd", "2h", 0.5, 0.5, 0.329], ["Pd", "4i", 0, 0.5, 0.1592]], "relaxed_in": "r²SCAN", "starting_structure": "a calculated one from the Alexandria database"}, "values": {"sites": {"Mg": {"Vzz_1e21_V_per_m2": 0.17, "asymmetry": 0.0, "Vzz_axis": "along c", "isotope": "25Mg", "quadrupole_coupling_size_MHz": 0.817, "highest_NQR_line_MHz": 0.245}, "Mo": {"Vzz_1e21_V_per_m2": 1.43, "asymmetry": 0.0, "isotope": "95Mo", "quadrupole_coupling_size_MHz": 0.76, "highest_NQR_line_MHz": 0.228}, "Pd1": {"Vzz_1e21_V_per_m2": -7.77, "asymmetry": 0.0, "isotope": "105Pd", "quadrupole_coupling_size_MHz": 124, "highest_NQR_line_MHz": 37.2}, "Pd2": {"Vzz_1e21_V_per_m2": 3.87, "asymmetry": 0.42, "isotope": "105Pd", "quadrupole_coupling_size_MHz": 61.7, "highest_NQR_line_MHz": 17.9}, "Pd3": {"Vzz_1e21_V_per_m2": -4.55, "asymmetry": 0.0, "isotope": "105Pd", "quadrupole_coupling_size_MHz": 72.6, "highest_NQR_line_MHz": 21.8}, "Pd4": {"Vzz_1e21_V_per_m2": -6.63, "asymmetry": 0.15, "isotope": "105Pd", "quadrupole_coupling_size_MHz": 106, "highest_NQR_line_MHz": 31.6}}}, "ground_state": {"method": "r²SCAN", "program": "our DFT code", "energy_above_hull_meV_per_atom": 12, "magnetic_order": "none"}, "notes_on_the_results": {"notes": ["The gradient at Pd1, Pd2, Pd3 and Pd4 is what is left of large parts that cancel. In our repeats of gradients over 0.3 × 10²¹ V/m² that passed our other checks, our DFT code's and VASP's sizes differed by over a quarter at 3 of 36 sites of Pd and 12 of 55 of Pt.", "At Mo, Pd1, Pd2, Pd3 and Pd4, a coarser mesh of k-points may change the gradient by up to a quarter, or by 0.04 × 10²¹ V/m² where it is small."]}, "run_times": {"this_property": ["Our DFT code, r²SCAN single point with electric field gradients (12 atoms, 1,014 k-points): 19 s on 16 vCPUs (Intel Xeon).", "Our DFT code, r²SCAN single point with electric field gradients (12 atoms, 486 k-points): 37 s on 4 vCPUs (Intel Xeon).", "Together these used 7.5 vCPU-minutes."]}}